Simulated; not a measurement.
{"formula": "CsIn3F10", "space_group": "Pmma", "property": "refractive index and optical absorption", "method": {"name": "r²SCAN by independent particles, moved to HSE06's gap, without excitons, local fields, phonons or spin–orbit coupling", "program": "dft", "known_error": "In our tests on 54 crystals with direct gaps over 1.2 eV, it missed the refractive index measured below the gap by 3% on average, while Abbe numbers were about a quarter too high, and absorption near the edge was often only half the measured."}, "notes": ["The onsets rest on HSE06's gap, which is too narrow in such halides, and leave out excitons, which lower a real edge and so take back part of that error. In our tests on five, that gap lay from 1.5 eV under the measured edge of absorption to 0.3 above it.", "The remaining notes are on the crystal's structure and ground state.", "The gap of a halide in r²SCAN is typically 25 to 35% too narrow, by our tests."], "structure": {"cell": {"a": 8.142, "b": 7.778, "c": 6.822}, "sites": [["Cs", "2e", 0.25, 0, 0.0219], ["In", "2b", 0, 0.5, 0], ["In", "4h", 0, 0.2302, 0.5], ["F", "2d", 0, 0.5, 0.5], ["F", "2f", 0.25, 0.5, 0.075], ["F", "4i", 0.0286, 0, 0.6737], ["F", "4k", 0.25, 0.2207, 0.4334], ["F", "8l", 0.0445, 0.3023, 0.8032]], "relaxed_in": "r²SCAN", "starting_structure": "a calculated one from the Materials Cloud three-dimensional crystals database, as copied in the data set Massive Atomic Diversity"}, "values": {"refractive_index_at_long_wavelengths": 1.5, "electronic_permittivity": 2.25, "refractive_index_at_589_nm": 1.51, "refractive_index_at_589_nm_by_polarisation": {"along a": 1.5, "along b": 1.52, "along c": 1.51}, "birefringence_at_long_wavelengths": 0.012, "birefringence_at_589_nm": 0.013, "abbe_number": 76, "onset_of_direct_absorption_at_1_per_μm_eV": 6.41, "onset_above_band_gap_eV": 0.34, "onset_of_direct_absorption_at_10_per_μm_eV": 7.39, "direct_absorption_at_589_nm_per_μm": 0, "efficiency_of_an_ideal_solar_cell_0.5_μm_thick_by_direct_absorption_percent": 0.0}, "ground_state": {"method": "r²SCAN", "program": "dft", "energy_above_hull_meV_per_atom": 0, "magnetic_order": "none"}, "notes_on_the_results": {"notes": ["Every transition is moved up by 1.39 eV, which makes the least direct gap 6.08 eV, as in HSE06. That is also its band gap.", "The transition across r²SCAN's least direct gap, at Γ, is forbidden or nearly so: its Kane energy 2|p|²/m is under 0.01 eV. The first transition at that point whose mean Kane energy is 1 eV or more lies 0.70 eV higher.", "Direct absorption that is under 1 per μm, but can still matter in a thick piece, begins at the least direct gap of 6.08 eV.", "Some polarisation reaches 1 per μm at 6.29 eV, and at 7.10 eV all of them do, a spread of 0.80 eV. By axis, it is first reached at 7.10 eV along a, 6.77 eV along b and 6.29 eV along c.", "Up to 13 eV, the mean ε₂, smoothed, has a peak of 1.1 at 10.3 eV."]}, "run_times": {"this_property": ["HSE06 single point with band energies (28 atoms, 3×3×3 k-mesh, bands at 7 k-points): 47 s on 16 vCPUs (AMD EPYC).", "r²SCAN single point with independent-particle optics, 2 runs (28 atoms, 36 k-points): 34 s (1 k-point for the optics, 56 empty bands) and 12 min (90 empty bands) on 4 vCPUs (AMD EPYC).", "Together these used 61 vCPU-minutes."]}}